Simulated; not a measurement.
{"formula": "Rh4Ir3Zn", "space_group": "C2/m", "property": "optical response and colour of a metal", "method": {"name": "r²SCAN", "program": "dft", "known_error": "In our tests on 21 metals, its reflectance near 633 nm missed the measured one by 4 percentage points in the median, but by 19 to 28 in copper, TiN and AuAl₂, and in an earlier test by 38 in VN."}, "notes": ["The spectrum is that of independent particles, without local fields or spin–orbit coupling. The free electrons' damping isn't calculated, but taken as 0.1 eV. The transitions between bands are smeared by 0.1 eV, and their lifetimes, which would smooth peaks and dips, are left out.", "A reflectance is a flat surface's at normal incidence, and the colour is that of its mirror reflection in daylight. They and ε are means over polarisations. The film is free-standing and has that mean ε, and the sunlight is AM1.5G. The sphere is far smaller than the wavelength, and a value for a range is a mean over photon energy.", "The lowest plasmon is taken as the first energy at which ε₁ rises through zero with an ε₂ under 2, or under 5 if that zero is sharp."], "values": {"unscreened_plasma_energy_of_free_electrons_eV": 4.01, "least_unscreened_plasma_energy_over_polarisations_eV": 3.82, "polarisation_of_plasmon_and_onset": "none, as they are those of the mean ε", "lowest_plasmon_eV": null, "interband_onset_eV": null, "reflectance_percent": {"450 nm": 73, "550 nm": 77, "633 nm": 78, "650 nm": 78}, "permittivity_at_633_nm": {"ε1": -31, "ε2": 44}, "interband_ε2": {"0.5 eV": 155, "0.75 eV": 138, "1 eV": 116, "1.25 eV": 100, "1.5 eV": 74, "2 eV": 42, "3 eV": 18, "5 eV": 5.7}, "plasmonic_quality_−ε1/ε2_at_633_nm": 0.7, "colour_CIELAB": {"L*": 90, "a*": 0, "b*": 3, "C*": 3}, "sunlight_absorbed_by_an_opaque_piece_percent": 23, "daylight_through_a_10_nm_film_percent": 9, "width_of_hyperbolic_range_eV": 0.0, "absorption_of_a_small_sphere_in_water_um2_per_um3": {"400 to 700 nm": 7.1, "700 to 1350 nm": 1.6}, "mean_interband_ε2_from_800_to_2500_nm": 115}, "structure": {"cell": {"a": 8.501, "b": 3.816, "c": 7.671, "beta": 117.1}, "sites": [["Rh", "4i", 0.2438, 0, 0.869], ["Rh", "4i", 0.2537, 0, 0.3785], ["Ir", "2a", 0, 0, 0], ["Ir", "4i", 0.4976, 0, 0.7569], ["Zn", "2c", 0, 0, 0.5]], "relaxed_in": "r²SCAN", "starting_structure": "a calculated one from the Alexandria database"}, "ground_state": {"method": "r²SCAN", "program": "dft", "energy_above_hull_meV_per_atom": 26, "magnetic_order": "none"}, "notes_on_the_results": {"notes": ["The free electrons' plasma energy is 4.01 eV (4.1 at 24° from c, 4.1 along b and 3.8 at 51° from a). The mean ε₁ first rises through zero at 0.45 eV, but with an ε₂ of 183 that is too damped to count as a plasmon. The mean ε has no plasmon up to 24 eV.", "The mean ε₂ of the transitions between bands is already over 1 at 0.3 eV, the lowest energy that is looked at, so no onset is given.", "The absorption of a small sphere of it in water has no strong, clear peak between 0.5 and 5 eV, but rises to 78 μm² per μm³ by 5 eV. The sphere's plasmon needs ε₁ near −3.5 and a small ε₂.", "From 0.87 eV to 1.15 eV, ε₁ is negative for one polarisation and positive for another, and that is the widest of several such stretches. But to count as hyperbolic it has to be larger in size than ε₂ in both, and no such range is 0.05 eV wide. Within that stretch it comes nearest at 0.93 eV, where ε is −9.5 + 134i along b and 5.7 + 105i nearly perpendicular to the ab plane."]}, "run_times": {"this_property": ["r²SCAN single point with independent-particle optics (8 atoms, 540 k-points, 137 bands, k·p interpolation between the k-points): 4.1 min on 4 vCPUs (AMD EPYC)."]}}